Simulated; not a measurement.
{"formula": "Ba3CuAg", "space_group": "C2/m", "property": "magnetic ground state among collinear orders", "method": {"name": "r²SCAN+rVV10", "program": "dft", "known_error": "On metals with no moment on V to Ni or in an f shell in our tests, it told rightly whether a magnet has a net moment or is an antiferromagnet in 4 of 7, gave moments to 7 of 18 that have no magnetic order, and made weak magnets' moments several times too large. Its competing phases and elements may have used any of our builds. Put on one zero, their energies agreed within 0.13 meV per atom in nine of ten, but about one magnetic run in fifty ended in another state."}, "notes": ["The moments are spins alone, and a site's is that within a sphere whose radius is about 0.4 of its atom's shortest bond.", "A label such as Ba2 counts that element's sites, in the structure's order.", "The polarisation is averaged over about 0.1 eV.", "r²SCAN+rVV10 can give a metal moments that are too large, or that the real one lacks, and can choose the wrong order."], "caution": "Some of these results are doubtful; see the notes after them.", "values": {"magnetic_order": "ferromagnetic", "kind_of_order_is_decided_in_this_method": false, "net_moment_μB_per_formula_unit": 0.27, "magnetisation_T": 0.015, "site_moments_μB": {"Ba2": 0.04}, "spin_polarisation_at_fermi_level_percent": 6, "list_of_orders": [{"order": "parallel spins", "energy_meV_per_magnetic_atom": 0}, {"order": "no moments", "energy_meV_per_magnetic_atom": 46}]}, "structure": {"cell": {"a": 19.041, "b": 4.4, "c": 9.966, "beta": 101.28}, "sites": [["Ba", "4i", 0.0602, 0, 0.3411], ["Ba", "4i", 0.2224, 0, 0.7015], ["Ba", "4i", 0.3974, 0, 0.0435], ["Cu", "4i", 0.2322, 0, 0.0332], ["Ag", "4i", 0.4287, 0, 0.3978]], "relaxed_in": "r²SCAN+rVV10", "starting_structure": "a calculated one from the Alexandria database"}, "ground_state": {"method": "r²SCAN+rVV10", "program": "dft", "energy_above_hull_meV_per_atom": 30}, "notes_on_the_results": {"notes": ["By their coarse meshes of k-points, the list's energies can be several meV off.", "The magnetic order is undecided, since no order with opposed spins was tried. The values are for parallel spins.", "This is the lowest state found from two collinear starts. The list's distances and energies, per magnetic atom, are from rougher runs with fewer k-points, on the structure relaxed from parallel spins. With the two compared states relaxed and with the full k-points, the best other state lies 45 meV per magnetic atom higher. Most of the moment lies outside the spheres of the atoms that count as magnetic, so these energies aren't couplings between those atoms' spins. The atoms that count as magnetic here are 1/3 of the Ba."]}}